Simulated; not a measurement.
{"formula": "InAs", "space_group": "P6_3mc", "property": "point defect", "of": {"defect": "Nd on In's site"}, "method": {"name": "HSE06 supercell at one k-point, with the atoms held where r²SCAN+rVV10 left them after a search in PBEsol, and corrected for its size, with the 4f electrons of Nd held in the core, as many as Nd³⁺ has", "program": "VASP 6.6.1, with our DFT code for the band gap and the permittivities, and pydefect 0.10.1 for the correction", "known_error": "This sort of defect wasn't checked systematically, but donors' levels deeper than 0.1 eV were 0.3 eV from measured ones on average, and anion vacancies' 0.5 eV; any level at which the 4f shell of Nd gains or loses an electron is missing, and so is any charge that needs one."}, "notes": ["VASP then ran HSE06 on one of the defect's structures and on the perfect cell, with the atoms held. Those are the states that were stable in r²SCAN or might become so, and the hybrid hasn't tested any other charge. The valence-band top is the perfect cell's highest level, moved by r²SCAN's step from its k-point to the true top, and the gap of 0.5 eV is HSE06's by our DFT code.", "The 4f electrons of Nd are held in the core, so any band edge, level or trapping that they would bring is left out.", "An electron that might trap itself beside it wasn't sought. Only the nearest neighbours are listed, so longer bonds may be left out."], "caution": "Some of these results are doubtful; see the notes after them.", "structure": {"cell": {"a": 4.291, "c": 7.054}, "sites": [["In", "2b", "1/3", "2/3", 0], ["As", "2b", "1/3", "2/3", 0.3743]], "relaxed_in": "r²SCAN+rVV10", "starting_structure": "a calculated one from the Open Quantum Materials Database"}, "values": {"host_band_gap_eV": 0.47, "stable_charges": [0], "transition_levels": []}, "ground_state": {"method": "r²SCAN+rVV10", "program": "our DFT code", "energy_above_hull_meV_per_atom": 7, "magnetic_order": "none"}, "notes_on_the_results": {"notes": ["Charges from +2 to −2 were calculated, in a supercell of 48 atoms whose images lie 11.1 Å apart. There, at one mean-value k-point, away from Γ, VASP relaxed 16 defect structures with PBEsol, and then, with r²SCAN+rVV10, the best at each charge that the defect held. A relaxation stops, often at its first step in the second functional, once it is predicted to gain under 4 meV more in the first or 8 meV in the second, and that gain is counted. One that runs out of steps may have up to 50 meV left. The size correction (after Kumagai and Oba) uses a static permittivity of 13.1 to 14.5 by axis, from our DFT code's perturbation theory with r²SCAN. That functional gives this crystal a direct gap of only 0.21 eV, so the permittivity is a rough one, from a coarse k-mesh that avoids the points of high symmetry.", "The defect is neutral at every Fermi level, with no level found in the gap. No positive state was found to be stable in the gap. No negative state was found to be stable in the gap.", "Counting from the valence-band top, the study from r²SCAN+rVV10's energies, in the same gap, has no level in the gap.", "At a charge of 0, it has 4 As at 2.84 Å, where In had 4 As at 2.63 Å.", "The remaining notes are on the crystal's structure and ground state.", "The crystal lies 7 meV per atom above another structure of this formula, a measured one (COD 1537448) in space group F-43m.", "In r²SCAN+rVV10, a gap as narrow as this crystal's is often half the real one, or less."]}, "run_times": {"this_property": ["Our DFT code, r²SCAN single point, 2 runs (4 atoms): 6 s (108 k-points) and 10 s (486 k-points) on 4 vCPUs (Intel Xeon).", "Our DFT code, r²SCAN single point with band energies, 3 runs (4 atoms): from 6 s (245 k-points, bands at 3 k-points) to 14 s (245 k-points, bands at 112 k-points) on 4 vCPUs, summing to 28 s.", "Our DFT code, HSE06 single point (4 atoms, 196 k-points): 16 s on 16 vCPUs (AMD EPYC).", "Our DFT code, HSE06 single point with band energies (4 atoms, 196 k-points, bands at 3 k-points): 43 s on 16 vCPUs (AMD EPYC).", "Our DFT code, r²SCAN DFPT permittivity and Born charges with their ground state (4 atoms, 75 k-points): 95 s on 4 vCPUs (AMD EPYC).", "Our DFT code, r²SCAN DFPT Γ-point phonons with their ground state (4 atoms, 75 k-points): 3.8 min on 4 vCPUs (AMD EPYC).", "pydefect, finite-size charge corrections, 17 runs: 2 to 3 s each on 4 vCPUs (Intel Xeon), summing to 35 s.", "Its runs, timed or not, include those on the perfect crystal, and the semilocal search for the defect's structures."]}}